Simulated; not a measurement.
{"material": "amorphous Zr₀.₇Ta₀.₃O₂.₁₅ on Si₃Ge", "family": "amorphous insulators on silicon, germanium and other cubic channels", "design": {"channel": "Si3Ge", "host": "Zr", "guest": "Ta", "share": 0.3, "nitrogen": 0}, "what": "one periodic stack of amorphous Zr₀.₇Ta₀.₃O₂.₁₅ and Si₃Ge(001), with two interfaces", "formula": "Ta10Zr24Ge24O89Si64", "method": "A stack is periodic, with two abrupt interfaces on Si₃Ge(001), and has no native oxide, interlayer, hydrogen or fixed charge. The insulator has just enough extra anions to take the electrons of the faces' cut bonds. The channel is an unstrained, ordered cell of eight atoms, and not a random alloy. The insulator was melted and quenched between the faces by the learned potential PET-MAD, with every mass set to 25 u, under restraints that keep the channel whole, its back bonds free of anions, the anions apart and the film unpolarised. Then r²SCAN relaxed it for up to about eight steps at one k-point, with the channel's inner planes held, and lined up the two sides by the potentials at their atoms. The insulator's edges are medians over 6 cells of the glass alone, which PET-MAD quenched and r²SCAN relaxed. They are from PBE0 with 1/ε∞ of exact exchange, in one snapshot of PET-MAD's zero-point and 300 K vibrations. The channel's edges are HSE06's at r²SCAN's lattice, with the valence edge raised as spin–orbit coupling raises r²SCAN's. The code is our DFT code, but for the channel's lattice and spin–orbit shift and the glass's ε∞, which are VASP's.", "check_against_measurements": {"summary": "This method failed its check, against internal photoemission from one group on 12 channels and photoemission from seven groups on silicon. Between channels, a change in the insulator's conduction edge over the channel's valence edge was 0.68 eV off (root mean square), where 0.5 was allowed and predicting no change gives 0.70. A change of insulator was 0.69 eV off for electrons, against 0.64, and 0.87 for holes, against 0.92. Without silica, both were about twice as far off as predicting no change. Against internal photoemission, the conduction edges of insulators other than silica lay 0.5 eV too low on silicon, on average, and 0.5 eV too high on germanium. Barriers for holes were 0.7 eV too high on average, and Al₂O₃'s and HfO₂'s on silicon 0.9 to 2.3 eV too high. Nine of the alloy channels weren't compared, SiGe among them. The channel's gap, which the barrier for electrons subtracts, is unchecked, as are the density, the permittivity and the bonds.", "properties": {}}, "caveats": ["The potential feels no long-range field, and it sets where the ions near the interface end up, and so the interface's dipole. Melting eight pairs again in r²SCAN moved their mean barriers by up to 0.7 eV, and the standard errors leave that out.", "A stack has a gap if r²SCAN gives it over 0.3 eV at its one k-point. The others are averaged in, and the mean is unsound if they are the majority.", "By our own rule, a cell is partly crystallised if its cations' strongest Bragg peak is over half a perfect crystal's. Glassy ones have 0.15 to 0.4 of it, and some lie between.", "The hybrid's gaps of these glasses can miss those of real films by about 2 eV either way. Silica's is 9.9 eV against a measured 8.9 (Afanas'ev and Stesmans, 2000)."], "against_photoemission": "This very pair wasn't compared. In the check's ZrO₂ on Si, the insulator's conduction edge over the channel's valence edge is 0.57 eV below the median of 3 series of measurements (whose values span 1.0 eV), and the barrier for holes is 0.30 eV above the median of 3 series of measurements (whose values span 0.6 eV). This design may miss by another amount.", "this_stack": {"electron_barrier_ev": null, "hole_barrier_ev": null, "r2scan_gap_at_one_k_point_ev": 0.218}, "mean_of_all_stacks": {"electron_barrier_ev": null, "hole_barrier_ev": null, "percent_with_a_gap": 90.0}, "partly_crystallised": false, "strongest_bragg_peak_of_the_cations": 0.254, "mean_atom_of_the_channel_faces": {"bonds_to_insulator_anions": 2.125, "bonds_to_insulator_cations": 0.0, "bonds_along_the_face": 0.0, "share_with_under_four_bonds": 0.062}, "largest_force_left_ev_angstrom": 0.107, "quench_ps": 14.1, "structure_from_learned_potential": {"lattice_angstrom": [[10.99, 0.0, 0.0], [0.0, 10.99, 0.0], [0.0, 0.0, 29.861]], "sites_fractional": [["Si", 0.0116, 0.0282, 0.4671], ["Si", 0.2285, 0.2177, 0.4627], ["Si", 0.9642, 0.4837, 0.458], ["Si", 0.2739, 0.7845, 0.4696], ["Si", 0.4741, 0.9898, 0.4589], ["Si", 0.7738, 0.2719, 0.4665], ["Si", 0.5379, 0.5247, 0.4699], ["Si", 0.7411, 0.731, 0.4645], ["Ge", 0.1221, 0.3719, 0.4195], ["Si", 0.3676, 0.1242, 0.4123], ["Ge", 0.118, 0.874, 0.4213], ["Si", 0.3813, 0.6297, 0.4246], ["Ge", 0.6232, 0.3728, 0.4196], ["Si", 0.8777, 0.1324, 0.4177], ["Ge", 0.625, 0.8735, 0.4191], ["Si", 0.868, 0.6264, 0.4121], ["Si", 0.0006, 0.2511, 0.369], ["Ge", 0.2435, 0.9946, 0.3682], ["Si", 1.0, 0.7501, 0.3698], ["Ge", 0.2538, 0.5034, 0.3735], ["Si", 0.4984, 0.2506, 0.3699], ["Ge", 0.7516, 0.002, 0.3711], ["Si", 0.4987, 0.7484, 0.3712], ["Ge", 0.7445, 0.4967, 0.3677], ["Si", 0.1236, 0.1264, 0.322], ["Si", 0.3764, 0.3736, 0.322], ["Si", 0.1236, 0.6264, 0.322], ["Si", 0.3764, 0.8736, 0.322], ["Si", 0.6236, 0.1264, 0.322], ["Si", 0.8764, 0.3736, 0.322], ["Si", 0.6236, 0.6264, 0.322], ["Si", 0.8764, 0.8736, 0.322], ["Si", 0.9986, 0.0014, 0.277], ["Si", 0.2514, 0.2486, 0.277], ["Si", 0.9986, 0.5014, 0.277], ["Si", 0.2514, 0.7486, 0.277], ["Si", 0.4986, 0.0014, 0.277], ["Si", 0.7514, 0.2486, 0.277], ["Si", 0.4986, 0.5014, 0.277], ["Si", 0.7514, 0.7486, 0.277], ["Ge", 0.1236, 0.3736, 0.231], ["Si", 0.3764, 0.1264, 0.231], ["Ge", 0.1236, 0.8736, 0.231], ["Si", 0.3764, 0.6264, 0.231], ["Ge", 0.6236, 0.3736, 0.231], ["Si", 0.8764, 0.1264, 0.231], ["Ge", 0.6236, 0.8736, 0.231], ["Si", 0.8764, 0.6264, 0.231], ["Si", 0.9986, 0.2486, 0.184], ["Ge", 0.2514, 0.0014, 0.184], ["Si", 0.9986, 0.7486, 0.184], ["Ge", 0.2514, 0.5014, 0.184], ["Si", 0.4986, 0.2486, 0.184], ["Ge", 0.7514, 0.0014, 0.184], ["Si", 0.4986, 0.7486, 0.184], ["Ge", 0.7514, 0.5014, 0.184], ["Si", 0.1236, 0.1264, 0.138], ["Si", 0.3764, 0.3736, 0.138], ["Si", 0.1236, 0.6264, 0.138], ["Si", 0.3764, 0.8736, 0.138], ["Si", 0.6236, 0.1264, 0.138], ["Si", 0.8764, 0.3736, 0.138], ["Si", 0.6236, 0.6264, 0.138], ["Si", 0.8764, 0.8736, 0.138], ["Si", 0.005, 0.9984, 0.0924], ["Si", 0.2544, 0.2412, 0.0926], ["Si", 0.0035, 0.4959, 0.093], ["Si", 0.2463, 0.7522, 0.091], ["Si", 0.494, 0.0047, 0.0952], ["Si", 0.7555, 0.249, 0.093], ["Si", 0.5, 0.501, 0.0941], ["Si", 0.7601, 0.7444, 0.0947], ["Ge", 0.1206, 0.3587, 0.0476], ["Si", 0.3764, 0.1187, 0.0445], ["Ge", 0.1006, 0.8566, 0.0418], ["Si", 0.3866, 0.6342, 0.0488], ["Ge", 0.6205, 0.3669, 0.0491], ["Si", 0.8941, 0.1363, 0.0477], ["Ge", 0.6215, 0.8697, 0.0564], ["Si", 0.8957, 0.6331, 0.0485], ["Si", 0.0079, 0.2446, 0.9916], ["Ge", 0.2589, 0.9708, 0.9985], ["Si", 0.9826, 0.7108, 0.9788], ["Ge", 0.2822, 0.4703, 0.0134], ["Si", 0.5162, 0.2307, 0.0009], ["Ge", 0.7375, 0.0171, 0.0172], ["Si", 0.5107, 0.7622, 0.003], ["Ge", 0.7289, 0.5307, 0.0131], ["Zr", 0.9248, 0.4226, 0.6303], ["O", 0.2326, 0.2583, 0.8987], ["O", 0.6403, 0.7247, 0.7978], ["O", 0.8899, 0.0871, 0.8019], ["Zr", 0.4275, 0.3274, 0.648], ["O", 0.5464, 0.8944, 0.681], ["O", 0.045, 0.4694, 0.8805], ["O", 0.8007, 0.5945, 0.8756], ["O", 0.5697, 0.5009, 0.8327], ["O", 0.1041, 0.7078, 0.855], ["O", 0.8002, 0.3468, 0.8806], ["Ta", 0.0513, 0.1106, 0.6106], ["O", 0.0633, 0.4846, 0.6818], ["O", 0.3602, 0.6271, 0.811], ["Zr", 0.4112, 0.8707, 0.9151], ["O", 0.5509, 0.7347, 0.8758], ["Ta", 0.1425, 0.9666, 0.7048], ["O", 0.927, 0.0042, 0.6039], ["Zr", 0.1611, 0.3555, 0.8451], ["O", 0.4897, 0.2645, 0.5854], ["O", 0.3764, 0.8893, 0.4771], ["O", 0.5696, 0.7058, 0.5704], ["O", 0.2269, 0.6713, 0.6084], ["Ta", 0.1339, 0.1031, 0.8977], ["O", 0.0569, 0.5073, 0.5966], ["Zr", 0.984, 0.4638, 0.7448], ["O", 0.1054, 0.1116, 0.6708], ["O", 0.9721, 0.9657, 0.7226], ["O", 0.6467, 0.2259, 0.8234], ["O", 0.6292, 0.1222, 0.9986], ["Zr", 0.3274, 0.5239, 0.754], ["O", 0.5102, 0.4635, 0.5187], ["Ta", 0.5716, 0.862, 0.8257], ["O", 0.2487, 0.5131, 0.5323], ["O", 0.7958, 0.3944, 0.7839], ["Zr", 0.5998, 0.5593, 0.6036], ["O", 0.5168, 0.0593, 0.5038], ["O", 0.6969, 0.0787, 0.7307], ["O", 0.4297, 0.65, 0.7276], ["Zr", 0.3067, 0.9713, 0.7948], ["O", 0.0027, 0.5678, 0.4999], ["O", 0.8081, 0.7865, 0.5087], ["O", 0.0253, 0.782, 0.5713], ["Zr", 0.8615, 0.2536, 0.8258], ["O", 0.3152, 0.3603, 0.799], ["O", 0.469, 0.178, 0.682], ["Zr", 0.2434, 0.8522, 0.5895], ["O", 0.1121, 0.756, 0.957], ["O", 0.8528, 0.7689, 0.9632], ["O", 0.492, 0.506, 0.9183], ["Zr", 0.1597, 0.6188, 0.9118], ["O", 0.7896, 0.1088, 0.882], ["Ta", 0.442, 0.5914, 0.8636], ["O", 0.5626, 0.8133, 0.9522], ["O", 0.776, 0.4907, 0.6072], ["Zr", 0.6126, 0.1634, 0.8877], ["O", 0.266, 0.9981, 0.9347], ["Zr", 0.6839, 0.4043, 0.7173], ["O", 0.0084, 0.9812, 0.8896], ["Zr", 0.5152, 0.0405, 0.7176], ["O", 0.0276, 0.2202, 0.8665], ["O", 0.1756, 0.0303, 0.5811], ["O", 0.6396, 0.0205, 0.5923], ["O", 0.5287, 0.3698, 0.7539], ["Zr", 0.2145, 0.5076, 0.6375], ["O", 0.4911, 0.8932, 0.7693], ["Zr", 0.5965, 0.1466, 0.5516], ["O", 0.7525, 0.8305, 0.7313], ["O", 0.9186, 0.8579, 0.8059], ["O", 0.5224, 0.2409, 0.9449], ["O", 0.39, 0.8799, 0.8441], ["Zr", 0.7342, 0.5637, 0.8098], ["O", 0.9749, 0.2627, 0.6038], ["Zr", 0.5879, 0.7329, 0.7189], ["O", 0.7291, 0.2209, 0.5148], ["O", 0.4583, 0.2739, 0.8677], ["O", 0.3317, 0.7074, 0.9067], ["O", 0.2175, 0.0623, 0.8423], ["O", 0.4387, 0.1219, 0.7848], ["O", 0.546, 0.9968, 0.8845], ["O", 0.2425, 0.4922, 0.9563], ["Ta", 0.8189, 0.9695, 0.7527], ["O", 0.1238, 0.1215, 0.4802], ["Ta", 0.8618, 0.9609, 0.8562], ["O", 0.407, 0.8879, 0.6003], ["O", 0.0833, 0.1479, 0.9614], ["Ta", 0.8873, 0.8688, 0.5583], ["O", 0.5914, 0.4101, 0.6619], ["O", 0.4237, 0.4973, 0.6091], ["O", 0.6453, 0.6246, 0.4802], ["Zr", 0.7107, 0.7047, 0.9269], ["O", 0.2261, 0.7684, 0.5219], ["O", 0.7656, 0.8484, 0.8858], ["O", 0.6263, 0.6521, 0.9956], ["O", 0.7049, 0.9631, 0.8116], ["Ta", 0.8898, 0.4581, 0.9145], ["Zr", 0.1137, 0.6208, 0.5466], ["O", 0.6113, 0.6794, 0.6551], ["O", 0.0295, 0.3416, 0.793], ["Zr", 0.0563, 0.7287, 0.7951], ["Zr", 0.3786, 0.3683, 0.9245], ["O", 0.2608, 0.3413, 0.6113], ["O", 0.317, 0.4369, 0.6924], ["O", 0.3899, 0.3492, 0.995], ["O", 0.1711, 0.8678, 0.6586], ["O", 0.9462, 0.9913, 0.5138], ["O", 0.9156, 0.6066, 0.7807], ["O", 0.9922, 0.5785, 0.9513], ["O", 0.7753, 0.8207, 0.6002], ["O", 0.1464, 0.5694, 0.7637], ["O", 0.9302, 0.3384, 0.9609], ["O", 0.8708, 0.3809, 0.4784], ["Zr", 0.361, 0.3867, 0.5489], ["Zr", 0.5885, 0.8472, 0.6115], ["O", 0.1652, 0.8682, 0.7671], ["O", 0.3823, 0.859, 0.9886], ["O", 0.7604, 0.5217, 0.9532], ["O", 0.2863, 0.4848, 0.8746], ["O", 0.299, 0.0197, 0.7262], ["Ta", 0.4809, 0.2781, 0.8039], ["O", 0.688, 0.5708, 0.7378], ["O", 0.861, 0.384, 0.6973], ["O", 0.3027, 0.2614, 0.5064]]}, "structure_after_r2scan": {"lattice_angstrom": [[10.99, 0.0, 0.0], [0.0, 10.99, 0.0], [0.0, 0.0, 29.861]], "sites_fractional": [["Si", 0.0113, 0.028, 0.4631], ["Si", 0.2296, 0.2175, 0.4587], ["Si", 0.9645, 0.4839, 0.4535], ["Si", 0.2747, 0.7836, 0.4654], ["Si", 0.4737, 0.9903, 0.4544], ["Si", 0.7729, 0.272, 0.4619], ["Si", 0.5354, 0.5251, 0.4641], ["Si", 0.7402, 0.7302, 0.4605], ["Ge", 0.1235, 0.373, 0.4177], ["Si", 0.3679, 0.1249, 0.4094], ["Ge", 0.1156, 0.8717, 0.42], ["Si", 0.3801, 0.6301, 0.4221], ["Ge", 0.621, 0.3717, 0.417], ["Si", 0.8771, 0.1318, 0.4154], ["Ge", 0.6259, 0.8747, 0.4172], ["Si", 0.8681, 0.6269, 0.4095], ["Si", 0.001, 0.2512, 0.3679], ["Ge", 0.2423, 0.9932, 0.3671], ["Si", 0.9997, 0.7499, 0.3681], ["Ge", 0.2541, 0.5038, 0.3716], ["Si", 0.4983, 0.2502, 0.3678], ["Ge", 0.7521, 0.0023, 0.3693], ["Si", 0.4991, 0.7489, 0.3698], ["Ge", 0.7444, 0.496, 0.3662], ["Si", 0.1236, 0.1264, 0.322], ["Si", 0.3764, 0.3736, 0.322], ["Si", 0.1236, 0.6264, 0.322], ["Si", 0.3764, 0.8736, 0.322], ["Si", 0.6236, 0.1264, 0.322], ["Si", 0.8764, 0.3736, 0.322], ["Si", 0.6236, 0.6264, 0.322], ["Si", 0.8764, 0.8736, 0.322], ["Si", 0.9986, 0.0014, 0.277], ["Si", 0.2514, 0.2486, 0.277], ["Si", 0.9986, 0.5014, 0.277], ["Si", 0.2514, 0.7486, 0.277], ["Si", 0.4986, 0.0014, 0.277], ["Si", 0.7514, 0.2486, 0.277], ["Si", 0.4986, 0.5014, 0.277], ["Si", 0.7514, 0.7486, 0.277], ["Ge", 0.1236, 0.3736, 0.231], ["Si", 0.3764, 0.1264, 0.231], ["Ge", 0.1236, 0.8736, 0.231], ["Si", 0.3764, 0.6264, 0.231], ["Ge", 0.6236, 0.3736, 0.231], ["Si", 0.8764, 0.1264, 0.231], ["Ge", 0.6236, 0.8736, 0.231], ["Si", 0.8764, 0.6264, 0.231], ["Si", 0.9986, 0.2486, 0.184], ["Ge", 0.2514, 0.0014, 0.184], ["Si", 0.9986, 0.7486, 0.184], ["Ge", 0.2514, 0.5014, 0.184], ["Si", 0.4986, 0.2486, 0.184], ["Ge", 0.7514, 0.0014, 0.184], ["Si", 0.4986, 0.7486, 0.184], ["Ge", 0.7514, 0.5014, 0.184], ["Si", 0.1236, 0.1264, 0.138], ["Si", 0.3764, 0.3736, 0.138], ["Si", 0.1236, 0.6264, 0.138], ["Si", 0.3764, 0.8736, 0.138], ["Si", 0.6236, 0.1264, 0.138], ["Si", 0.8764, 0.3736, 0.138], ["Si", 0.6236, 0.6264, 0.138], ["Si", 0.8764, 0.8736, 0.138], ["Si", 0.0055, 0.9987, 0.0918], ["Si", 0.2529, 0.2417, 0.0913], ["Si", 0.0, 0.4973, 0.0916], ["Si", 0.2451, 0.7534, 0.0902], ["Si", 0.4947, 0.0041, 0.0944], ["Si", 0.7526, 0.2512, 0.0921], ["Si", 0.4988, 0.5011, 0.0933], ["Si", 0.7594, 0.7451, 0.0935], ["Ge", 0.1178, 0.3602, 0.0452], ["Si", 0.3775, 0.1179, 0.0428], ["Ge", 0.0982, 0.8578, 0.0393], ["Si", 0.3843, 0.6348, 0.0471], ["Ge", 0.6156, 0.3655, 0.0462], ["Si", 0.8934, 0.1367, 0.0468], ["Ge", 0.6198, 0.8678, 0.0536], ["Si", 0.8886, 0.6308, 0.0446], ["Si", 0.0039, 0.2425, 0.9896], ["Ge", 0.2594, 0.9687, 0.9975], ["Si", 0.9775, 0.7136, 0.9764], ["Ge", 0.2788, 0.4724, 0.011], ["Si", 0.5125, 0.229, 0.9977], ["Ge", 0.7286, 0.0271, 0.019], ["Si", 0.5078, 0.763, 0.9996], ["Ge", 0.7211, 0.5294, 0.0099], ["Zr", 0.9239, 0.418, 0.6271], ["O", 0.2281, 0.2518, 0.8942], ["O", 0.6422, 0.7222, 0.7951], ["O", 0.8898, 0.0839, 0.7975], ["Zr", 0.4267, 0.322, 0.6443], ["O", 0.5426, 0.8926, 0.678], ["O", 0.0383, 0.4654, 0.8774], ["O", 0.7989, 0.5943, 0.8728], ["O", 0.5665, 0.5016, 0.8298], ["O", 0.1029, 0.7004, 0.8506], ["O", 0.7979, 0.3471, 0.8761], ["Ta", 0.0551, 0.1062, 0.6081], ["O", 0.0599, 0.4789, 0.6774], ["O", 0.3598, 0.6187, 0.8068], ["Zr", 0.4069, 0.8695, 0.9125], ["O", 0.548, 0.7284, 0.8738], ["Ta", 0.1448, 0.9587, 0.7017], ["O", 0.9303, 0.0006, 0.6009], ["Zr", 0.1548, 0.3521, 0.8418], ["O", 0.4868, 0.2589, 0.5815], ["O", 0.3747, 0.8907, 0.472], ["O", 0.5725, 0.7003, 0.5689], ["O", 0.2278, 0.6659, 0.6035], ["Ta", 0.1305, 0.097, 0.8953], ["O", 0.056, 0.5029, 0.5925], ["Zr", 0.9811, 0.46, 0.7412], ["O", 0.1109, 0.1052, 0.6681], ["O", 0.9726, 0.961, 0.7181], ["O", 0.6396, 0.2238, 0.8197], ["O", 0.6326, 0.1239, 0.989], ["Zr", 0.328, 0.5154, 0.7507], ["O", 0.5053, 0.4593, 0.5117], ["Ta", 0.5789, 0.8581, 0.8258], ["O", 0.2452, 0.5071, 0.5249], ["O", 0.7912, 0.3904, 0.7806], ["Zr", 0.6022, 0.5568, 0.6045], ["O", 0.5182, 0.0613, 0.4988], ["O", 0.701, 0.0752, 0.7235], ["O", 0.4251, 0.6446, 0.723], ["Zr", 0.3081, 0.9627, 0.7922], ["O", 0.0035, 0.5692, 0.4951], ["O", 0.8078, 0.786, 0.5045], ["O", 0.0256, 0.7797, 0.5654], ["Zr", 0.8594, 0.2492, 0.8228], ["O", 0.3064, 0.3519, 0.7959], ["O", 0.4699, 0.1727, 0.6784], ["Zr", 0.2443, 0.848, 0.5857], ["O", 0.1065, 0.7554, 0.952], ["O", 0.8504, 0.7731, 0.9559], ["O", 0.4856, 0.4978, 0.9137], ["Zr", 0.1521, 0.6164, 0.9094], ["O", 0.7853, 0.1078, 0.8752], ["Ta", 0.4343, 0.5895, 0.8617], ["O", 0.56, 0.8178, 0.9489], ["O", 0.7754, 0.4842, 0.6023], ["Zr", 0.6082, 0.1647, 0.886], ["O", 0.2614, 0.9955, 0.9321], ["Zr", 0.6783, 0.4009, 0.7166], ["O", 0.0018, 0.9772, 0.8851], ["Zr", 0.5161, 0.0373, 0.7154], ["O", 0.0257, 0.2133, 0.8618], ["O", 0.1779, 0.0278, 0.577], ["O", 0.6441, 0.0115, 0.5852], ["O", 0.5154, 0.3705, 0.7513], ["Zr", 0.2123, 0.5034, 0.6345], ["O", 0.4965, 0.8889, 0.7667], ["Zr", 0.5973, 0.1441, 0.5476], ["O", 0.7531, 0.8265, 0.7256], ["O", 0.9178, 0.855, 0.8015], ["O", 0.5098, 0.2391, 0.9416], ["O", 0.3961, 0.8727, 0.8405], ["Zr", 0.7308, 0.5588, 0.8085], ["O", 0.9784, 0.2585, 0.6014], ["Zr", 0.5823, 0.7328, 0.7188], ["O", 0.727, 0.2204, 0.51], ["O", 0.4529, 0.2702, 0.8647], ["O", 0.3278, 0.7053, 0.9019], ["O", 0.2154, 0.0489, 0.8404], ["O", 0.4332, 0.1177, 0.781], ["O", 0.5434, 0.9982, 0.8811], ["O", 0.2375, 0.492, 0.9531], ["Ta", 0.8181, 0.9651, 0.7476], ["O", 0.1245, 0.1206, 0.4747], ["Ta", 0.8578, 0.9592, 0.8506], ["O", 0.4087, 0.8825, 0.5948], ["O", 0.0756, 0.1468, 0.957], ["Ta", 0.8869, 0.8674, 0.5548], ["O", 0.5901, 0.4047, 0.6596], ["O", 0.4263, 0.4909, 0.6045], ["O", 0.6431, 0.624, 0.4748], ["Zr", 0.7068, 0.7037, 0.9241], ["O", 0.2287, 0.7643, 0.5178], ["O", 0.745, 0.8471, 0.8751], ["O", 0.6187, 0.6505, 0.9891], ["O", 0.704, 0.9633, 0.8044], ["Ta", 0.8858, 0.456, 0.9127], ["Zr", 0.1143, 0.6163, 0.5425], ["O", 0.6123, 0.6795, 0.6542], ["O", 0.0246, 0.3374, 0.7893], ["Zr", 0.0543, 0.7227, 0.7911], ["Zr", 0.3684, 0.3645, 0.9222], ["O", 0.2594, 0.34, 0.6071], ["O", 0.3148, 0.4327, 0.6879], ["O", 0.3825, 0.3488, 0.9917], ["O", 0.1717, 0.8619, 0.6545], ["O", 0.9463, 0.9905, 0.51], ["O", 0.9129, 0.603, 0.7757], ["O", 0.9854, 0.5795, 0.9471], ["O", 0.7773, 0.8134, 0.5966], ["O", 0.1445, 0.5641, 0.7585], ["O", 0.9253, 0.3351, 0.9578], ["O", 0.8701, 0.3813, 0.4728], ["Zr", 0.3616, 0.3862, 0.5445], ["Zr", 0.591, 0.843, 0.6091], ["O", 0.166, 0.8599, 0.763], ["O", 0.3764, 0.8515, 0.9842], ["O", 0.7529, 0.5195, 0.9495], ["O", 0.2794, 0.4814, 0.8707], ["O", 0.3013, 0.0102, 0.7229], ["Ta", 0.4737, 0.273, 0.8014], ["O", 0.6802, 0.5673, 0.7356], ["O", 0.8547, 0.3861, 0.6936], ["O", 0.305, 0.2588, 0.5024]]}, "definitions": "The barrier for holes is the channel's valence edge less the insulator's, and that for electrons is the insulator's conduction edge less the channel's. By our own rule, the glass's valence edge passes over one filled level for every 20 anions, which in oxides usually puts it 0.2 to 0.7 eV under the highest, and with nitrogen can put it further. Its conduction edge passes over up to as many empty levels that are spread over fewer than ten atoms.", "notes_on_the_results": {"why_null": "On silicon, melts by this potential put the conduction edges of Al₂O₃, AlN and ZrO₂ 0.9 to 1.7 eV below those from internal photoemission. Si₃Ge wasn't compared, but its faces are mostly silicon, so its barriers are left null too where the cations are mostly Al or mostly Zr."}, "run_times": ["r²SCAN and HSE06 on the channel's crystal in our DFT code (8 atoms): 120 s on 16 vCPUs (Intel Xeon).", "melt, quench and vibrations of the glass with PET-MAD, 6 runs (104 atoms): 2,234 to 3,612 s each on 4 vCPUs (AMD EPYC).", "r²SCAN relaxation of the glass in our DFT code, 6 runs (104 atoms): 154 to 640 s each on 16 vCPUs (AMD EPYC, Intel Xeon).", "levels of the glass in our DFT code, once with HSE06 and twice with dielectric-dependent PBE0, 6 runs (104 atoms): 223 to 588 s each on 16 vCPUs (AMD EPYC, Intel Xeon).", "melt and quench of the insulator on the channel with PET-MAD, 10 runs (211 atoms): 660 to 1,141 s each on 16 vCPUs (AMD EPYC, Intel Xeon).", "r²SCAN relaxation of the stack in our DFT code, 10 runs (211 atoms): 143 to 467 s each on 16 vCPUs (Intel Xeon)."]}